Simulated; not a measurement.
{"formula": "Sc6AlP2Se3", "space_group": "C2/m", "property": "optical response and colour of a metal", "method": {"name": "r²SCAN", "program": "dft", "known_error": "In our tests on 21 metals, its reflectance near 633 nm missed the measured one by 4 percentage points in the median, but by 19 to 28 in copper, TiN and AuAl₂, and in an earlier test by 38 in VN."}, "notes": ["The spectrum is that of independent particles, without local fields or spin–orbit coupling. The free electrons' damping isn't calculated, but taken as 0.1 eV. The transitions between bands are smeared by 0.1 eV, and their lifetimes, which would smooth peaks and dips, are left out.", "A reflectance is a flat surface's at normal incidence, and the colour is that of its mirror reflection in daylight. They and ε are means over polarisations. The film is free-standing and has that mean ε, and the sunlight is AM1.5G. The sphere is far smaller than the wavelength, and a value for a range is a mean over photon energy.", "The lowest plasmon is taken as the first energy at which ε₁ rises through zero with an ε₂ under 2, or under 5 if that zero is sharp. The strongest peak of energy loss can lie far higher. Over 8 eV ε₁ often grazes zero, so the plasmon can be many eV wide, and another zero could have counted. Its energy hasn't been tested against measurement."], "structure": {"cell": {"a": 16.896, "b": 3.776, "c": 7.846, "beta": 104.17}, "sites": [["Sc", "4i", 0.1672, 0, 0.0984], ["Sc", "4i", 0.1736, 0, 0.5701], ["Sc", "4i", 0.4959, 0, 0.7436], ["Al", "2a", 0, 0, 0], ["P", "4i", 0.3329, 0, 0.665], ["Se", "2c", 0, 0, 0.5], ["Se", "4i", 0.3329, 0, 0.1697]], "relaxed_in": "r²SCAN", "starting_structure": "a calculated one from the Alexandria database"}, "values": {"unscreened_plasma_energy_of_free_electrons_eV": 3.04, "least_unscreened_plasma_energy_over_polarisations_eV": 2.63, "polarisation_of_plasmon_and_onset": "in the direction in which the crystal conducts best", "lowest_plasmon_eV": 17.7, "interband_onset_eV": null, "reflectance_percent": {"450 nm": 31, "550 nm": 34, "633 nm": 40, "650 nm": 41}, "permittivity_at_633_nm": {"ε1": 1.3, "ε2": 9.9}, "interband_ε2": {"0.5 eV": 29, "0.75 eV": 19, "1 eV": 18, "1.25 eV": 16, "1.5 eV": 13, "2 eV": 9.5, "3 eV": 8.0, "5 eV": 8.4}, "colour_CIELAB": {"L*": 65, "a*": 4, "b*": 5, "C*": 6}, "sunlight_absorbed_by_an_opaque_piece_percent": 56, "daylight_through_a_10_nm_film_percent": 47, "width_of_hyperbolic_range_eV": 0.0, "absorption_of_a_small_sphere_in_water_um2_per_um3": {"400 to 700 nm": 19, "700 to 1350 nm": 9.1}, "mean_interband_ε2_from_800_to_2500_nm": 18}, "ground_state": {"method": "r²SCAN", "program": "dft", "energy_above_hull_meV_per_atom": 95, "magnetic_order": "none"}, "notes_on_the_results": {"notes": ["The free electrons' plasma energy is 3.04 eV (3.3 at 41° from a, 3.2 along b and 2.6 at 27° from c). The plasmon is given for light polarised in the direction in which the crystal conducts best. That polarisation's ε₁ first rises through zero at 1.15 eV, but with an ε₂ of 18 that is too damped to count as a plasmon. The lowest zero that is sharp, or has little loss, is the plasmon at 17.70 eV.", "For light polarised in the direction in which the crystal conducts best, the ε₂ of the transitions between bands is already over 1 at 0.3 eV, the lowest energy that is looked at, so no onset is given. A clear window, in which it stays under 1 just above the plasmon, is looked for only where the plasmon lies under 5 eV.", "At 633 nm, by axis, ε is −0.27 + 11i at 40° from a, 1.1 + 8.5i along b and 3.0 + 10i at 26° from c. Depending on the polarisation, the reflectance runs from 37 to 43%, a contrast of 6 points.", "The absorption of a small sphere of it in water has no strong, clear peak between 0.5 and 5 eV, but rises to 42 μm² per μm³ by 5 eV. The sphere's plasmon needs ε₁ near −3.5 and a small ε₂.", "From 5.62 eV to 7.28 eV, ε₁ is negative for one polarisation and positive for another, and that is the widest of several such stretches. But to count as hyperbolic it has to be larger in size than ε₂ in both, and no such range is 0.05 eV wide. Within that stretch it comes nearest at 6.12 eV, where ε is −1.2 + 6.0i along b and 0.56 + 6.4i at 33° from a."]}, "run_times": {"this_property": ["r²SCAN single point with independent-particle optics (12 atoms, 288 k-points, 144-point k-mesh for the optics, 165 bands, k·p interpolation between the k-points): 84 s on 16 vCPUs (Intel Xeon)."]}}